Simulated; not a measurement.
{"formula": "Mg2Pd3", "space_group": "P4/mmm", "property": "optical response and colour of a metal", "method": {"name": "r²SCAN", "program": "dft", "known_error": "In our tests on 21 metals, its reflectance near 633 nm missed the measured one by 4 percentage points in the median, but by 19 to 28 in copper, TiN and AuAl₂, and in an earlier test by 38 in VN."}, "notes": ["The spectrum is that of independent particles, without local fields or spin–orbit coupling. The free electrons' damping isn't calculated, but taken as 0.1 eV. The transitions between bands are smeared by 0.1 eV, and their lifetimes, which would smooth peaks and dips, are left out.", "A reflectance is a flat surface's at normal incidence, and the colour is that of its mirror reflection in daylight. They and ε are means over polarisations. The film is free-standing and has that mean ε, and the sunlight is AM1.5G. The sphere is far smaller than the wavelength, and a value for a range is a mean over photon energy.", "The lowest plasmon is taken as the first energy at which ε₁ rises through zero with an ε₂ under 2, or under 5 if that zero is sharp."], "structure": {"cell": {"a": 3.187, "c": 15.287}, "sites": [["Mg", "2g", 0, 0, 0.1935], ["Mg", "2g", 0, 0, 0.3989], ["Pd", "1a", 0, 0, 0], ["Pd", "1d", 0.5, 0.5, 0.5], ["Pd", "2h", 0.5, 0.5, 0.1026], ["Pd", "2h", 0.5, 0.5, 0.2988]], "relaxed_in": "r²SCAN", "starting_structure": "a calculated one from the Alexandria database"}, "values": {"unscreened_plasma_energy_of_free_electrons_eV": 5.69, "least_unscreened_plasma_energy_over_polarisations_eV": 4.47, "polarisation_of_plasmon_and_onset": "across c", "lowest_plasmon_eV": null, "interband_onset_eV": null, "reflectance_percent": {"450 nm": 55, "550 nm": 60, "633 nm": 63, "650 nm": 64}, "permittivity_at_633_nm": {"ε1": -8.3, "ε2": 13}, "interband_ε2": {"0.5 eV": 45, "0.75 eV": 36, "1 eV": 30, "1.25 eV": 20, "1.5 eV": 16, "2 eV": 12, "3 eV": 7.8, "5 eV": 4.5}, "plasmonic_quality_−ε1/ε2_at_633_nm": 0.64, "colour_CIELAB": {"L*": 82, "a*": -1, "b*": 4, "C*": 5}, "sunlight_absorbed_by_an_opaque_piece_percent": 31, "daylight_through_a_10_nm_film_percent": 32, "width_of_hyperbolic_range_eV": 0.0, "absorption_of_a_small_sphere_in_water_um2_per_um3": {"400 to 700 nm": 25, "700 to 1350 nm": 4.9}, "mean_interband_ε2_from_800_to_2500_nm": 28}, "ground_state": {"method": "r²SCAN", "program": "dft", "energy_above_hull_meV_per_atom": 57, "magnetic_order": "none"}, "notes_on_the_results": {"notes": ["The free electrons' plasma energy is 5.69 eV (6.2 across c and 4.5 along c). The plasmon is given for light polarised across c, where the crystal conducts best. That polarisation's ε₁ first rises through zero at 6.85 eV, but with an ε₂ of 2.2 that is too damped to count as a plasmon. With such a loss a zero counts only if its width is under a fifth of its energy, and this one's width is 3.78 eV. That polarisation has no plasmon up to 24 eV.", "For light polarised across c, the ε₂ of the transitions between bands is already over 1 at 0.3 eV, the lowest energy that is looked at, so no onset is given.", "At 633 nm, depending on the polarisation, it reflects 66% across c and 56% along c, a contrast of 10 points.", "The absorption of a small sphere of it in water has no strong, clear peak between 0.5 and 5 eV, but rises to 108 μm² per μm³ by 5 eV. The sphere's plasmon needs ε₁ near −3.5 and a small ε₂.", "The remaining notes are on the crystal's structure and ground state.", "The crystal lies 57 meV per atom above another structure of this formula, one built by analogy with a form of Mg₄PdAu₅, in space group C2/m."]}, "run_times": {"this_property": ["r²SCAN single point with independent-particle optics (10 atoms, 392 k-points, 154 bands, k·p interpolation between the k-points): 2.8 min on 4 vCPUs (Intel Xeon)."]}}